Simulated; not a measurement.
{"title": "On GaF₃(01-12) with one added GaF₃ unit, one Ga atom takes 1 PMe₃", "sort": "ligand addition", "process": "A model of a step in thermal atomic layer etching. Materials and reagents are varied systematically, so this pair needn't be a known or workable etch.", "surface": "GaF₃(01-12) with one added GaF₃ unit. The reacting atom is the added Ga. It starts with 6 F as neighbours, of which 1 F is terminal.", "notation": "Each energy is that of its equation's right side less the left, so it's negative where energy is released. What isn't in square brackets is a gas. PMe₃ is trimethylphosphine.", "series": [{"series": "On fluorides and fluorinated surfaces, a metal atom takes 1 PMe₃", "what_changes": "the surface", "here": "GaF₃(01-12) with one added GaF₃ unit"}, {"series": "On surfaces of GaF₃, a metal atom takes 1 PMe₃", "what_changes": "the face or the site", "here": "GaF₃(01-12) with one added GaF₃ unit"}, {"series": "On GaF₃(01-12) with one added GaF₃ unit, one Ga atom takes 1 of a neutral base", "what_changes": "the ligand", "here": "PMe₃"}, {"series": "On GaF₃(01-12) with one added GaF₃ unit, one Ga atom takes one PMe₃ after another", "what_changes": "their number", "here": 1}], "method": {"slab": "The slab was cut from the crystal, at r²SCAN+rVV10's lattice, as a stoichiometric and nonpolar one whose ending the learned potential PET-MAD chose. Both its sides were relaxed in r²SCAN+rVV10 before its lowest atoms were held. One formula unit was then put on top, in the lowest place that the potential found, as a model of a rough surface. For this record DFT relaxed all but the 56 held atoms of the slab's 196 (Ga₄₉F₁₄₇), in a periodic cell of 14.21 by 14.21 Å at 86° (2.01 nm²) that is 32.5 Å high.", "dft": "Plane-wave PAW DFT in our DFT code, with a cutoff of 570 eV (around which the plane waves fade out), the Γ point alone, Gaussian smearing of 0.02 eV and a dipole correction. Each gas is one molecule in a box, at the same cutoff. Structures were converged on r²SCAN+rVV10's own forces, to 0.03 eV/Å unless a doubt says otherwise, by our optimiser, in which a learned potential only chooses the next point. Each energy is then a single point with a search for lower electronic states, magnetic ones included. The values in HSE06-D3(BJ), rev-vdW-DF2, RPBE and ωB97M-V are such single points on r²SCAN+rVV10's structures, and not those methods' own minima or saddles. RPBE has no dispersion term, so can put a state that dispersion binds, as it does a large adsorbed molecule, far too high.", "search": "Each changed surface was searched with the potential PET-MAD-S 1.6, learned from r²SCAN without spin, with D3(BJ) added, in 144 to 480 relaxations from random starts, short hot dynamics, ligands placed anew and hops of anions. Only forms in which every ligand is whole and bonded to the reacting atom, and no other metal atom has moved by over 1.6 Å, were counted. Those counts include a deeper search, from new starts and with more moves of anions, for the surface without its Ga atom and 3 F. The vacancy was also searched without the limit on moves, which gained 0.1 eV at most. Molecules' shapes and spins were searched with the learned potential OrbMol-v2. DFT relaxed the lowest one or few of each, and its own lowest is given. A lower form may exist.", "crystal": "The bulk crystal is GaF₃ in the space group R-3c, relaxed in r²SCAN+rVV10, with a 5×5×5 mesh of k-points."}, "known_errors": ["This sort of step hasn't been checked against measurements on surfaces.", "A search with twice the effort and another seed led DFT to a form of one of the changed surfaces over 0.1 eV lower in 11 of 46 repeated cases (by up to 1.33 eV). Those repeats were made without any deeper search. On halides, slabs with 1.5 to 2.1 times the atoms changed 12 cases' energies by 0.076 eV on average (2.1% of their mean size), and by at most 0.22. VASP, on the same structures and where it found the same total moments, changed 26 cases' energies by 0.035 eV on average (1.3% of their mean size), and by at most 0.18. A finer k-mesh changed 24 cases' energies by 0.007 eV on average (0.2% of their mean size), and by at most 0.08.", "With two or more ligands on the atom, one search alone can miss a far lower form. ", "Molecules and crystals passed our check of the changes between like cases, against measured or tabulated enthalpies, which include the vibrations that these energies lack. r²SCAN+rVV10's mean errors, with their shares of the enthalpies' mean size, were 0.17 eV (5%) for 19 sublimations of halides, 0.10 eV (9%) for 13 gaseous dimers and adducts, 0.31 eV (33%) for 9 gas reactions that each exchange two to four F for Cl (half of it from InF₃ alone) and 0.33 eV (35%) for 4 reactions that form gaseous acetylacetonates. In the first two groups its values mostly lie above the enthalpies. On r²SCAN+rVV10's structures the four shares were 4, 8, 50 and 52% in HSE06-D3(BJ); 11, 10, 39 and 46% in rev-vdW-DF2; 43, 42, 41 and 53% in RPBE; 4, 5, 35 and 24% in ωB97M-V.", "Energies are electronic ones, extrapolated to no smearing, with no zero-point, thermal or entropy terms and no spin–orbit coupling. They hold for this slab and coverage, and the slab's size wasn't varied for this case.", "These are differences between minima. No barrier was calculated, nor any decomposition of the ligands, and each gas is the one written molecule, though some would condense or form larger ones."], "values": [{"quantity": "energy to take up the last ligand", "definition": "[the starting surface] + PMe₃ → [the surface with 1 PMe₃ on its Ga atom]", "eV": {"r²SCAN+rVV10": -2.07, "HSE06-D3(BJ)": -2.14, "rev-vdW-DF2": -2.08, "RPBE": -1.57, "ωB97M-V": -1.96}, "agreement": "The 4 methods with dispersion agree on the sign, and span 0.18 eV, or 9% of r²SCAN+rVV10's value. RPBE, without dispersion, has the same sign as r²SCAN+rVV10."}, {"quantity": "energy for the atom to leave with its ligands", "definition": "[the surface with 1 PMe₃ on its Ga atom] → [the surface without its Ga atom and 3 F] + GaF₃(PMe₃)", "eV": {"r²SCAN+rVV10": 3.22, "HSE06-D3(BJ)": 2.84, "rev-vdW-DF2": 2.59, "RPBE": 1.13, "ωB97M-V": 3.07}, "agreement": "The 4 methods with dispersion agree on the sign, and span 0.63 eV, or 20% of r²SCAN+rVV10's value. RPBE, without dispersion, has the same sign as r²SCAN+rVV10."}, {"quantity": "energy for the atom to leave as its plain halide", "definition": "[the starting surface] → [the surface without its Ga atom and 3 F] + GaF₃", "eV": {"r²SCAN+rVV10": 3.0, "HSE06-D3(BJ)": 2.49, "rev-vdW-DF2": 2.16, "RPBE": 0.95, "ωB97M-V": 2.8}, "agreement": "The 4 methods with dispersion agree on the sign, and span 0.84 eV, or 28% of r²SCAN+rVV10's value. RPBE, without dispersion, has the same sign as r²SCAN+rVV10."}, {"quantity": "energy of the whole removal from this site", "definition": "[the starting surface] + PMe₃ → [the surface without its Ga atom and 3 F] + GaF₃(PMe₃)", "eV": {"r²SCAN+rVV10": 1.15, "HSE06-D3(BJ)": 0.7, "rev-vdW-DF2": 0.51, "RPBE": -0.44, "ωB97M-V": 1.11}, "agreement": "The 4 methods with dispersion agree on the sign, and span 0.64 eV, or 56% of r²SCAN+rVV10's value. RPBE, without dispersion, has the opposite sign to r²SCAN+rVV10."}, {"quantity": "energy of the whole removal from the bulk crystal", "definition": "[one Ga atom's share of the bulk crystal] + PMe₃ → GaF₃(PMe₃)", "eV": {"r²SCAN+rVV10": 1.08, "HSE06-D3(BJ)": 0.74, "rev-vdW-DF2": 0.57, "RPBE": -0.25, "ωB97M-V": 1.06}, "agreement": "The 4 methods with dispersion agree on the sign, and span 0.51 eV, or 47% of r²SCAN+rVV10's value. RPBE, without dispersion, has the opposite sign to r²SCAN+rVV10."}], "notes": ["In the search for the surface with 1 PMe₃ on its Ga atom, the learned potential met a form 1.49 eV below its own lowest, in which a ligand broke up or bonded to another atom than a metal's, and which DFT didn't calculate. That form was passed over, so the state may be metastable."], "states": {"about": "All of these are r²SCAN+rVV10's, unless a key names another method. An atom's number is its place in the cell, and a bonded neighbour is any atom within about 1.3 times the sum of the covalent radii. A slab's gap and edges are those of the whole thin slab at its k-points, surface states and underside included, so they aren't the material's own. Where a molecule has no bound empty level, its LUMO is a state of its box. The dipole is the whole cell's, and is positive where its positive end is on top. Numbers differ from state to state. Positions are those of the reacting atom, its ligands and their bonded neighbours, or of the atoms around a vacancy, with the vacuum along +z.", "each": [{"state": "the starting surface", "formula": "Ga₄₉F₁₄₇", "bonded_neighbours_Å": {"Ga193": "F195 1.72, F194 1.91, F196 1.93, F177 1.97, F184 1.98, F172 2.29"}, "bonds_that_tie_it_to_the_surface_Å": {"Ga193": [1.91, 1.93, 1.97, 1.98, 2.29]}, "bader_charges_e": {"Ga193": 2.18}, "gap_eV": {"r²SCAN+rVV10": 4.47, "HSE06-D3(BJ)": 6.02}, "band_edges_from_the_vacuum_eV": {"r²SCAN+rVV10": {"highest_filled": -10.18, "lowest_empty": -5.71}, "HSE06-D3(BJ)": {"highest_filled": -11.37, "lowest_empty": -5.35}}, "dipole_e_Å": 0.08, "positions_Å": "F172 0.56 9.53 14.96; F177 -1.67 8.30 16.71; F184 1.10 10.98 16.79; Ga193 -0.15 9.48 17.13; F194 -1.40 10.79 16.54; F195 -0.20 9.50 18.85; F196 1.08 8.05 16.71"}, {"state": "the surface with 1 PMe₃ on its Ga atom", "formula": "Ga₄₉PC₃H₉F₁₄₇", "other_starts_relaxed_by_dft_lie_higher_by_eV": [0.0, 0.31, 0.31], "bonded_neighbours_Å": {"Ga193": "F195 1.74, F194 1.83, F184 1.87, P197 2.33"}, "bonds_that_tie_it_to_the_surface_Å": {"Ga193": [1.83, 1.87]}, "ligands'_bonds_to_metal_atoms_Å": ["PMe₃: P197–Ga193 2.33"], "rise_from_its_starting_place_Å": 0.71, "bader_charges_e": {"Ga193": 1.77, "P197": 1.86, "sum over the ligands": 0.62}, "gap_eV": {"r²SCAN+rVV10": 4.46, "HSE06-D3(BJ)": 5.69}, "band_edges_from_the_vacuum_eV": {"r²SCAN+rVV10": {"highest_filled": -8.51, "lowest_empty": -4.05}, "HSE06-D3(BJ)": {"highest_filled": -9.38, "lowest_empty": -3.69}}, "dipole_e_Å": 1.92, "positions_Å": "F184 1.15 11.64 16.78; Ga193 -0.12 10.76 17.84; F194 -1.49 10.87 16.64; F195 -0.45 11.96 19.06; P197 0.48 8.84 19.00; C198 2.28 8.74 19.10; C199 -0.27 7.27 18.58; C200 -0.11 9.27 20.65; H201 2.67 9.66 19.52; H202 2.71 8.55 18.11; H203 2.53 7.91 19.76; H204 -1.34 7.41 18.41; H205 0.20 6.84 17.69; H206 -0.11 6.60 19.43; H207 -1.20 9.32 20.64; H208 0.21 8.51 21.35; H209 0.27 10.25 20.95"}, {"state": "PMe₃", "formula": "PC₃H₉", "bader_charges_e": {"P1": 1.6}}, {"state": "the surface without its Ga atom and 3 F", "formula": "Ga₄₈F₁₄₄", "other_starts_relaxed_by_dft_lie_higher_by_eV": [0.28, 0.46], "bonded_neighbours_Å": {"F172": "Ga44 1.84, Ga48 1.94", "F184": "Ga48 1.74", "F177": "Ga15 1.74", "Ga44": "F173 1.83, F96 1.84, F172 1.84, F171 1.85, F175 1.85", "Ga29": "F78 1.83, F135 1.84, F116 1.84, F77 1.85, F97 1.85"}, "gap_eV": {"r²SCAN+rVV10": 4.49, "HSE06-D3(BJ)": 6.03}, "dipole_e_Å": 0.01, "positions_Å": "Ga29 -2.14 11.32 14.68; Ga44 1.17 7.77 14.68; F172 1.01 9.45 15.44; F177 -2.69 8.33 16.70; F184 1.10 11.87 16.70"}, {"state": "GaF₃(PMe₃)", "formula": "GaPC₃H₉F₃", "bonded_neighbours_Å": {"Ga1": "F4 1.76, F2 1.76, F3 1.76, P5 2.37"}, "bader_charges_e": {"Ga1": 1.91, "F2": -0.75, "F3": -0.75, "F4": -0.75, "P5": 1.79}, "homo_lumo_gap_eV": {"r²SCAN+rVV10": 6.81, "HSE06-D3(BJ)": 7.24}, "positions_Å": "Ga1 7.47 9.89 7.47; F2 8.74 10.66 6.52; F3 6.29 8.99 6.52; F4 6.78 10.91 8.74; P5 8.61 8.19 8.67; C6 10.00 8.84 9.64; C7 7.53 7.33 9.83; C8 9.30 6.93 7.57; H9 9.62 9.57 10.35; H10 10.70 9.33 8.97; H11 10.51 8.04 10.18; H12 8.07 6.55 10.37; H13 7.12 8.05 10.54; H14 6.70 6.89 9.28; H15 8.49 6.48 6.99; H16 9.81 6.15 8.14; H17 9.99 7.40 6.88"}, {"state": "GaF₃", "formula": "GaF₃", "bonded_neighbours_Å": {"Ga1": "F4 1.72, F2 1.72, F3 1.72"}, "bader_charges_e": {"Ga1": 2.07, "F4": -0.69}}]}, "run_times": ["r²SCAN+rVV10 relaxation in our DFT code, with the learned potential PET-MAD choosing the steps, 11 runs (192 to 209 atoms): 109 to 516 s each on 16 vCPUs (AMD EPYC, Intel Xeon).", "r²SCAN+rVV10 single point in our DFT code, with a search for lower electronic states, 11 runs (192 to 209 atoms): 132 to 582 s each on 16 vCPUs (AMD EPYC, Intel Xeon, Intel Xeon 6975P-C, Intel Xeon Platinum 8259CL).", "search for low forms with the learned potential PET-MAD and D3(BJ), 6 runs (192 to 209 atoms): 2,410 to 5,739 s each on 16 vCPUs (AMD EPYC, Intel Xeon).", "rev-vdW-DF2 single point in our DFT code, with a search for lower electronic states, 4 runs (192 to 209 atoms): 103 to 384 s each on 16 vCPUs (AMD EPYC, Intel Xeon, Intel Xeon Platinum 8259CL).", "RPBE single point in our DFT code, with a search for lower electronic states, 4 runs (192 to 209 atoms): 83 to 146 s each on 16 vCPUs (AMD EPYC, Intel Xeon).", "HSE06-D3(BJ) single point in our DFT code, with a search for lower electronic states, 3 runs (192 to 196 atoms): 747 to 936 s each on 16 vCPUs (Intel Xeon).", "a run of our DFT code that needed more memory, 3 runs (192 to 196 atoms): 757 to 2,303 s each on 16 vCPUs (AMD EPYC, Intel Xeon).", "ωB97M-V single point in our DFT code, with a search for lower electronic states, 3 runs (192 to 196 atoms): 1,040 to 5,273 s each on 32 vCPUs (AMD EPYC, Intel Xeon).", "HSE06-D3(BJ) single point in our DFT code, with a search for lower electronic states (209 atoms): 30 s on one H100.", "ωB97M-V single point in our DFT code, with a search for lower electronic states (209 atoms): 101 s on one H100.", "search for a molecule's low forms with the learned potential OrbMol-v2, 3 runs (4 to 17 atoms): 16 to 47 s each on 8 vCPUs (AMD EPYC).", "r²SCAN+rVV10 relaxation of a molecule in our DFT code, with the learned potential OrbMol-v2 choosing the steps, 3 runs (4 to 17 atoms): 16 to 30 s each on 16 vCPUs (AMD EPYC).", "r²SCAN+rVV10 single point of a molecule in our DFT code, with a search for lower electronic states, 3 runs (4 to 17 atoms): 29 to 166 s each on 8 vCPUs (AMD EPYC, Intel Xeon).", "rev-vdW-DF2 single point of a molecule in our DFT code, with a search for lower electronic states, 3 runs (4 to 17 atoms): 20 to 40 s each on 8 vCPUs (AMD EPYC, Intel Xeon).", "RPBE single point of a molecule in our DFT code, with a search for lower electronic states, 3 runs (4 to 17 atoms): 10 to 71 s each on 8 vCPUs (AMD EPYC, Intel Xeon).", "HSE06-D3(BJ) single point of a molecule in our DFT code, with a search for lower electronic states, 2 runs (4 to 13 atoms): 23 to 32 s each on 8 vCPUs (AMD EPYC).", "ωB97M-V single point of a molecule in our DFT code, with a search for lower electronic states, 2 runs (4 to 13 atoms): 61 to 83 s each on 8 vCPUs (AMD EPYC).", "HSE06-D3(BJ) single point of a molecule in our DFT code, with a search for lower electronic states (17 atoms): 54 s on 16 vCPUs (Intel Xeon).", "ωB97M-V single point of a molecule in our DFT code, with a search for lower electronic states (17 atoms): 158 s on 16 vCPUs (Intel Xeon).", "r²SCAN+rVV10 single point of the bulk crystal in our DFT code, with a search for lower electronic states (8 atoms): 5 s on 16 vCPUs (AMD EPYC).", "rev-vdW-DF2 single point of the bulk crystal in our DFT code, with a search for lower electronic states (8 atoms): 5 s on 16 vCPUs (AMD EPYC).", "RPBE single point of the bulk crystal in our DFT code, with a search for lower electronic states (8 atoms): 4 s on 16 vCPUs (AMD EPYC).", "HSE06-D3(BJ) single point of the bulk crystal in our DFT code, with a search for lower electronic states (8 atoms): 56 s on 16 vCPUs (AMD EPYC).", "ωB97M-V single point of the bulk crystal in our DFT code, with a search for lower electronic states (8 atoms): 18 s on one H200."]}